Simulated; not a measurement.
{"formula": "InMoO4", "space_group": "Cmmm", "property": "magnetic ground state among collinear orders", "method": {"name": "r²SCAN+U (U = 2.7 eV on Mo)", "program": "dft", "known_error": "On oxides and halides with a U in our tests, it told rightly whether a magnet has a net moment or is an antiferromagnet in 158 of 184, missed measured ordered moments by 0.3 μB on average, and gave an order to 10 of 11 that really have none."}, "notes": ["The moments are spins alone, and a site's is that within a sphere whose radius is about 0.4 of its atom's shortest bond. That holds only a third to three quarters of a 4d or 5d ion's spin.", "A label such as O1 counts that element's sites, in the structure's order.", "The gap in r²SCAN+U may be too narrow, but a U on Mo or W can also open a gap in a crystal that is really a metal.", "A U can give moments to a compound with one d electron that really has none, as it does the metal SrVO₃, and VO₂, whose ions really pair."], "caution": "Some of these results are doubtful; see the notes after them.", "values": {"magnetic_order": "ferromagnetic", "kind_of_order_is_decided_in_this_method": false, "net_moment_μB_per_formula_unit": 1.0, "magnetisation_T": 0.16, "site_moments_μB": {"Mo": 0.56, "O1": -0.03}, "list_of_orders": [{"order": "parallel spins", "energy_meV_per_magnetic_atom": 0}, {"order": "spins opposed in none of the Mo–Mo pairs at 3.21 Å and half at 4.75 Å", "energy_meV_per_magnetic_atom": 0.3}, {"order": "spins opposed in none of the Mo–Mo pairs at 3.21 Å and all at 4.75 Å", "energy_meV_per_magnetic_atom": 0.4}, {"order": "spins opposed in half of the Mo–Mo pairs at 3.21 Å and all at 4.75 Å", "energy_meV_per_magnetic_atom": 7.0}, {"order": "spins opposed in all of the Mo–Mo pairs at 3.21 Å and all at 4.75 Å", "energy_meV_per_magnetic_atom": 22}]}, "structure": {"cell": {"a": 6.645, "b": 6.782, "c": 3.209}, "sites": [["In", "2a", 0, 0, 0], ["Mo", "2c", 0.5, 0, 0.5], ["O", "4h", 0.2156, 0, 0.5], ["O", "4i", 0, 0.3165, 0]], "relaxed_in": "r²SCAN+U (U = 2.7 eV on Mo)", "starting_structure": "a calculated one from the Alexandria database"}, "ground_state": {"method": "r²SCAN+U", "program": "dft", "energy_above_hull_meV_per_atom": 8}, "notes_on_the_results": {"notes": ["By their coarse meshes of k-points, the list's energies can be several meV off.", "The magnetic order is undecided, since the lowest states are too close to rank with confidence. One of them has opposed spins and no net moment, and the values are for another.", "This is the lowest state found from nine collinear starts. The list's distances and energies, per Mo, are from rougher runs with fewer k-points, on the structure relaxed from parallel spins. With the full k-points, and relaxed only where that promised a gain, the best other state lies 0.3 meV per Mo higher. The gap depends on the order: in r²SCAN+U and on the same k-points, another state, with opposed spins and no net moment, has a gap that is 0.22 eV wider. The list leaves out further states, from +8.4 up.", "The electrons with a U may settle in several states, and this is the lowest that a search found in this cell.", "A U works against bonds between atoms of Mo or W, and favours moments in their place: in our tests with r²SCAN, it removed the pairs of MoO₂'s measured structure, and took the real La₂Mo₂O₇ from 9 to 67 meV per atom above the hull. Here such atoms have moments and lie near enough to bond, so those moments, the structure and any gap may be false, and the crystal may seem more stable than it is."]}}